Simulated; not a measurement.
{"formula": "Rb2VBr4Cl2", "space_group": "I4/mmm", "property": "effective masses", "method": {"name": "r²SCAN+U+rVV10 without spin–orbit coupling or phonons, as the bare bands' conductivity masses, averaged over each edge's carriers at 300 K", "program": "The DFT code and BoltzTraP2 26.3.1"}, "notes": ["A carrier's mass is the harmonic mean over directions.", "The distance to the next band is the least at one k-point, among the states within 0.1 eV of the edge.", "The masses are averaged over magnetic domains.", "The moments are held in their order, which a real crystal may have lost at 300 K. Another order, even of nearly the same energy, can halve or double a heavy mass.", "These masses can depend strongly on the U, and with the same U two codes differed by a quarter in one of our tests. Real carriers in such a crystal may hop as small polarons, which are left out.", "The remaining notes are on the crystal's structure and ground state.", "In our tests on five chlorides and bromides, the gap in r²SCAN with a U was up to 1.5 eV too narrow.", "r²SCAN+U+rVV10 can choose the wrong magnetic order, or give one to a crystal that really has none.", "A U can give moments to a compound with one d electron that really has none, as it does the metal SrVO₃, and VO₂, whose ions really pair."], "caution": "Some of these results are doubtful; see the notes after them.", "values": {"electron_mass_mₑ": 3.3, "electron_masses_by_direction_mₑ": {"in the ab plane": 3.8, "along c": 2.6}, "electron_density_of_states_mass_mₑ": 3.9, "effective_density_of_conduction_states_at_300_K_per_cm3": 1.9e+20, "distance_to_the_next_conduction_band_of_its_spin_eV": 0.04, "hole_mass_mₑ": 1.3, "hole_masses_by_direction_mₑ": {"in the ab plane": 0.87, "along c": 29}, "hole_density_of_states_mass_mₑ": 2.2, "effective_density_of_valence_states_at_300_K_per_cm3": 8.2e+19, "distance_to_the_next_valence_band_of_its_spin_eV": 0.17}, "structure": {"cell": {"a": 7.432, "c": 9.572}, "sites": [["Rb", "4d", 0, 0.5, 0.25], ["V", "2a", 0, 0, 0], ["Br", "8h", 0.2396, 0.2396, 0], ["Cl", "4e", 0, 0, 0.2359]], "relaxed_in": "r²SCAN+U+rVV10 (U = 1 eV on V)", "starting_structure": "a calculated one, made by putting other elements into a structure from the Materials Project or the Crystallography Open Database and relaxing it with the learned potential PET-OMat"}, "ground_state": {"method": "r²SCAN+U+rVV10", "program": "dft", "energy_above_hull_meV_per_atom": 8, "magnetic_order": "antiferromagnetic"}, "notes_on_the_results": {"notes": ["The gap of these bands, 0.80 eV, is well under HSE06's, 1.75, but HSE06 can overstate the gaps of such compounds, so either may be the nearer.", "The magnetic cell is twice as large as the crystal's primitive cell. That folds the bands, so the next band can be the same one, brought from another wavevector.", "The remaining notes are on the crystal's structure and ground state.", "The spins lie 7.1 Å or more apart and hardly couple, so they would be paramagnetic at all but the lowest temperatures."], "on_the_method": {"known_error": "We have no test on magnets or on bands as narrow as its electrons', whose masses depend strongly on the functional and the U, and whose real carriers often hop as small polarons."}}, "run_times": {"this_property": ["r²SCAN+U+rVV10 single point with band energies, 5 runs (18 atoms, 72 k-points, spin-polarised): from 12 s (bands at 26 k-points) to 2.4 min (bands at 248 k-points) on 16 vCPUs, summing to 5.9 min.", "BoltzTraP2, band interpolation and Boltzmann transport (18 atoms, 18 bands, 397 irreducible k-points): 6 s on 4 vCPUs (AMD EPYC).", "Together these used 95 vCPU-minutes."]}}